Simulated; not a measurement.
{"property": "core-level binding energies and their shifts (XPS)", "surface": "hydroxylated hexagonal La₂O₃(0001), with 10.0 OH per nm²", "species": "What this step leaves on the surface.", "step": "Surface group's replacement, on hydroxylated hexagonal La₂O₃(0001), with 10.0 OH per nm²: EtSH replaces a surface OH with SEt, releasing H₂O", "equation": "OH* + EtSH → SEt* + H₂O", "notation": "A star marks what is bound to the surface.", "molecules": ["EtSH, ethanethiol", "H₂O, water"], "structure_from": "r²SCAN+rVV10 in our DFT code relaxed it, after a search with a learned potential. In that functional the step's energy is -0.22 eV, where a negative one is downhill. That doesn't show that the step occurs, and the product may have lower forms.", "series": ["Core levels after a step on several surfaces: EtSH replaces a surface OH with SEt, releasing H₂O, changing the surface", "Core levels after a step on hydroxylated hexagonal La₂O₃(0001), with 10.0 OH per nm²: HY replaces a surface OH with Y, releasing H₂O, changing the molecule HY"], "slab": "The slab was cut from the bulk crystal, with 2 layers of five planes, of which the lowest is held. Water was split on it, at places that were sought with the learned potential PET-MAD and ranked in r²SCAN+rVV10. Its top layer is an oxyhydroxide, with one OH in twelve buried. Its back is bare and relaxed. Here its cell has 59 O, 36 La, 16 H, 2 C and S in all, on 1.20 nm², which makes 0.83 of the added species per nm². The ending has many forms. This is the lowest that a search found in this cell, and an adsorbate may bring about a lower one. The clean face is metastable, as a rearranged form of a slab of 108 atoms lies about 0.2 eV lower in r²SCAN+rVV10.", "definition": "A binding energy is the energy that takes one electron out of that atom's core shell, with the other electrons relaxed and the nuclei held, as in the main line of an X-ray photoelectron spectrum (XPS). It counts from the clean face's vacuum level, with the substrate's own lines held where they are on the clean face, as spectra are aligned in practice. A measured spectrum counts from the sample's Fermi level, and so lies several eV lower, so it's the distances between the lines here, the substrate's included, that compare with one. A shift is this line less the other, so that a positive one is a higher binding energy. Its initial-state part is the change in the depth of the shell's Kohn–Sham level without a hole, and its final-state part is the rest, which is negative where the hole is better screened. Satellites, multiplets and vibrations are left out.", "method": "Plane-wave PAW DFT in VASP 6.6.1, in r²SCAN, HSE06 and PBEsol, all on that one structure, with a cutoff of 450 eV, real-space projectors, Gaussian smearing of 0.05 eV, the Γ point, and the Coulomb kernel cut off across the vacuum. The PAW files are O, La, H, C and S_GW. Each energy is the difference of two self-consistent total energies, with and without the hole (ΔSCF). The hole is spherical and has no spin, and the rest of the core is frozen. The runs have no spin. The electron leaves the slab. Our own classical correction turns the thin slab, with a hole in every cell, into a thick solid with one hole. It treats the hole as a charge in a layered dielectric (after Komsa and Pasquarello, Phys. Rev. Lett. 110, 095505, 2013), whose permittivity is the slab's own answer to a field in r²SCAN. With a hole the bands' fillings are held, with few or no empty bands, so VASP's warnings of too few bands and of their order are expected. The energy is minimised until a step gains under 3 meV, or for at most 16 steps (twice, if those still gain over 30), in PBEsol from the ground state's orbitals, and then in each other functional from the last one's. That aims at the state which grows out of the ground state, though where the hole pulls an empty level down, electrons can drift into it. Charges are Bader's, from critic2, and count the hole's own. They're only a rough guide to a shift, since a hole makes its atom's basin swell, and the border between two atoms of one element moves easily. So a species' gain of Bader electrons overstates what the hole draws from the slab, most of all where its atom is bonded to the surface. A bond here is a distance within about 0.4 Å of the sum of two covalent radii.", "scale": "The calculation gives only differences, so each functional is made to match one measured line of each element, which no shift depends on: S 2p3/2 at 170.2 eV in H2S gas (as given by Jolly, 1980); C 1s at 290.84 eV in CH4 gas (as given by Wang and Chong, 2025); O 1s at 539.9 eV in H2O gas (as given by Ozaki et al., 2016).", "known_errors": "Our lab check was on OH, water and small molecules on oxides, half of them on TiO₂. r²SCAN missed 14 measured shifts between two lines of one element in one sample by 0.30 eV on average, or 11% of their mean size (HSE06 by 0.31 eV and PBEsol by 0.29 eV), and by 1.1 at most, and had the right sign in 14 of the 14 of 0.2 eV or more. It missed 4 distances between lines of unlike elements by 0.34 eV on average, or 0.16% (HSE06 by 0.26 eV and PBEsol by 0.53 eV), and by 0.5 at most. That met our own marks. It had no case like this one, with such a species on this sort of substrate, so these values' errors may be larger. On the molecules by which we chose the PAW files, r²SCAN's shifts differed on average from those of all-electron PySCF, whose whole core relaxes, by 0.29 eV for S (6%; 6 molecules; 0.05 eV in the final-state part alone), 0.05 eV for C (1%; 10 molecules; 0.03 eV in the final-state part alone) and 0.03 eV for O (2%; 8 molecules; 0.05 eV in the final-state part alone). In tests on a few insulators and semiconductors, a line moved by 0.03 eV on average and 0.16 at most with the holes twice as far apart, at the same coverage (21 holes, in PBEsol); by 0.03 eV on average and 0.10 at most with a thicker slab (9 holes, in PBEsol); by 0.01 eV on average and 0.08 at most with a finer k-mesh (15 holes, in PBEsol); by 0.03 eV on average and 0.13 at most with a cutoff of 600 eV and exact projectors (9 holes, in r²SCAN). Between our thin slabs of one compound, the distance of the substrate's own lines from each other varies by up to about 0.4 eV (0.7 in SrTiO₃). No shift of a surface species from a free molecule was checked against measurements, and such a one also has the error of the face's vacuum level. The lines are for this coverage, and include the field of the species in the other cells. In three PBEsol tests outside metals, a quarter of the coverage moved a line by 0.14 to 0.37 eV, or 14 to 27% of the species' change to the vacuum level. A line also depends on its structure: bonds 0.02 Å shorter moved one molecule's Hf 4f by 0.22 eV.", "not_calculated": "La's line, which charge transfer splits in two.", "substrate": {"about": "Its own lines are of a hole on one atom near the clean slab's middle, which is only 6 Å under its outermost atoms, moved by their initial-state shifts to the mean of that element's atoms there.", "doubt": "The energy of the hole in O was slow to settle, so such a line, and the shifts from it, are less sure.", "binding_energy_eV": {"O 1s": {"r²SCAN": 532.08, "HSE06": 532.0, "PBEsol": 532.34}}, "standard_deviation_of_those_atoms'_levels_in_r²SCAN_eV": {"O": 0.11}, "electronic_permittivity_in_the_slab's_middle_in_r²SCAN": 4.2, "change_of_the_vacuum_level_from_the_clean_face's_in_r²SCAN_eV": 0.22}, "lines": [{"line": "S 2p3/2", "atom": "S1", "which_is": "S in C2H5S, bonded to C, and to 2 La of the surface", "atoms_like_it_with_itself": 1, "bond_lengths_ang": {"C": [1.83], "surface La": [3.08, 3.18]}, "hydrogen_bonds": ["accepted from O, 2.40 Å from the H"], "height_over_the_clean_face's_outermost_heavy_atom_ang": 0.8, "doubt": "Its energy was slow to settle, as La₂O₃'s is without a hole too, and so is a little less sure.", "binding_energy_eV": {"r²SCAN": 165.02, "HSE06": 165.05, "PBEsol": 165.16}, "shifts": [{"from": "free EtSH's S bonded to H and C", "eV": {"r²SCAN": -4.16, "HSE06": -4.15, "PBEsol": -4.06}, "initial-state_part_in_r²SCAN_eV": -2.1, "final-state_part_in_r²SCAN_eV": -2.06}], "in_r²SCAN": {"bader_charge_without_and_with_the_hole_e": [-0.67, -0.34], "species'_gain_of_bader_electrons_with_the_hole": 0.23, "correction_for_the_hole's_images_already_included_eV": 3.18}}, {"line": "C 1s", "atom": "C2", "which_is": "C in C2H5S, bonded to 2 H, C and S", "atoms_like_it_with_itself": 1, "bond_lengths_ang": {"H": [1.09, 1.1], "C": [1.52], "S": [1.83]}, "height_over_the_clean_face's_outermost_heavy_atom_ang": 1.7, "doubt": "Its energy was slow to settle, as La₂O₃'s is without a hole too, and so is a little less sure.", "binding_energy_eV": {"r²SCAN": 289.31, "HSE06": 289.34, "PBEsol": 289.29}, "shifts": [{"from": "free EtSH's C bonded to 2 H, C and S", "eV": {"r²SCAN": -2.23, "HSE06": -2.21, "PBEsol": -2.29}, "initial-state_part_in_r²SCAN_eV": -0.77, "final-state_part_in_r²SCAN_eV": -1.46}], "in_r²SCAN": {"bader_charge_without_and_with_the_hole_e": [-0.01, -1.05], "species'_gain_of_bader_electrons_with_the_hole": 0.17, "correction_for_the_hole's_images_already_included_eV": 3.31}}, {"line": "C 1s", "atom": "C3", "which_is": "C in C2H5S, bonded to 3 H and C", "atoms_like_it_with_itself": 1, "bond_lengths_ang": {"H": [1.09, 1.09, 1.09], "C": [1.52]}, "height_over_the_clean_face's_outermost_heavy_atom_ang": 2.6, "doubt": "Its energy was slow to settle, as La₂O₃'s is without a hole too, and so is a little less sure.", "binding_energy_eV": {"r²SCAN": 289.25, "HSE06": 289.29, "PBEsol": 289.22}, "shifts": [{"from": "free EtSH's C bonded to 3 H and C", "eV": {"r²SCAN": -1.65, "HSE06": -1.62, "PBEsol": -1.7}, "initial-state_part_in_r²SCAN_eV": -0.49, "final-state_part_in_r²SCAN_eV": -1.16}], "in_r²SCAN": {"bader_charge_without_and_with_the_hole_e": [0.04, -1.07], "species'_gain_of_bader_electrons_with_the_hole": 0.12, "correction_for_the_hole's_images_already_included_eV": 3.48}}], "agreement_of_the_functionals": {"shifts_whose_sign_they_agree_on": 3, "shifts_whose_sign_they_disagree_on": 0, "their_mean_span": "0.08 eV, or 3% of the shifts' mean size"}, "structure": {"about": "In Å, with z along the outward normal. The atoms with lines are numbered, and the rest of the species and the slab's nearest atoms follow.", "cell_ang": [[11.786, 0.0, 0.0], [-5.893, 10.207, 0.0], [0.0, 0.0, 25.0]], "atoms": ["S1 0.00 0.00 0.00", "C2 -1.22 0.99 0.94", "C3 -0.56 2.06 1.80", "H 0.03 2.75 1.20", "H -1.31 2.63 2.36", "H 0.12 1.60 2.52", "H -1.80 0.31 1.57", "H -1.94 1.45 0.25", "H -0.60 2.77 -0.74", "H -2.82 -0.53 -0.65", "H 2.37 0.32 -0.24", "H 1.11 -2.38 -0.19", "H -2.71 4.02 -0.02", "O -2.95 -0.29 -1.57", "O -0.54 2.85 -1.70", "La -2.77 1.89 -2.63", "O -2.87 4.11 -0.97", "La -0.87 -1.65 -2.45", "O 2.94 0.35 -1.01", "La 1.19 1.38 -2.61", "O 1.25 -2.75 -1.07", "H 2.78 2.83 -0.70"]}, "run_times": ["the ground state of a slab in VASP, in PBEsol and then r²SCAN and then HSE06, with its answer to a field (114 atoms): 3,577 s on 16 vCPUs (AMD EPYC).", "a core hole of a slab in VASP, in PBEsol and then r²SCAN and then HSE06, 3 runs (114 atoms): 1,610 to 2,228 s each on 16 vCPUs (AMD EPYC, Intel Xeon)."]}